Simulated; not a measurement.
{"formula": "V2AlC", "space_group": "P6_3/mmc", "property": "relaxed structure and ground state", "method": {"name": "PBE", "program": "dft", "in_general": "The crystal is relaxed with density functional theory in a plane-wave PAW code, using PBE, a GGA functional, with spin. DFT starts from a learned potential's guess (PET-MAD or PET-OMat) where that lies near the starting structure, and from the starting structure too where the guess goes far. A few collinear magnetic orders are tried wherever a moment survives, and the relaxation keeps the starting symmetry unless such an order lowers it. All this is at 0 K, for perfectly ordered crystals, without zero-point energy, spin–orbit coupling, a Hubbard U or long-range dispersion forces."}, "values": {"volume_Å3_per_atom": 12.0, "density_g_per_cm3": 4.87, "formation_energy_eV_per_atom": -0.529, "band_gap_eV": 0.0, "magnetic_order": "none"}, "structure": {"cell": {"a": 2.906, "c": 13.132}, "sites": [["V", "4f", "1/3", "2/3", 0.5852], ["Al", "2c", "1/3", "2/3", 0.25], ["C", "2a", 0, 0, 0]], "relaxed_in": "PBE", "starting_structure": "a calculated one from the Materials Project", "before_relaxation": {"space_group": "P6_3/mmc", "cell": {"a": 2.888, "c": 13.105}, "sites": [["V", "4f", "1/3", "2/3", 0.5864], ["Al", "2c", "1/3", "2/3", 0.25], ["C", "2a", 0, 0, 0]]}}, "notes_on_the_results": {"notes": ["Relaxed V₂AlC: space group P6_3/mmc, 8 atoms in the primitive cell, 12.00 Å³ per atom, 4.87 g/cm³", "Neighbours: V has 3 C at 2.02 Å, 3 Al at 2.74 Å and 9 V (3 at 2.80 and 6 at 2.91 Å). Al has 6 V at 2.74 Å and 6 Al at 2.91 Å [anticuboctahedron]. C has 6 V at 2.02 Å [CV₆ octahedron].", "Formation energy: −0.529 eV per atom, from bcc V (space group Im-3m), fcc Al (space group Fm-3m) and graphite (space group P6_3/mmc).", "Magnetism: no moments. No lower state came from starting with parallel or opposed spins.", "Band gap (PBE): none, so it is a metal. The density of states at the Fermi level, averaged over about 0.1 eV, is 0.61 per eV per atom."]}, "run_times": {"this_calculation": ["PBE single point, 11 runs: from 5 s (8 atoms, 432 k-points, light settings) to 15 s (16 atoms, 216 k-points, spin-polarised, light settings) on 4 vCPUs (Intel Xeon), summing to 98 s.", "PBE relaxation (8 atoms, 507 k-points, 7 steps): 10 s on 4 vCPUs (Intel Xeon).", "PBE single point with band energies (8 atoms, 588 k-points, bands at 192 k-points): 11 s on 4 vCPUs (Intel Xeon).", "Together these used 7.9 vCPU-minutes."]}}